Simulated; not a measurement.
{"material": "amorphous SiO₂/largely crystalline HfO₂ with an oxide layer of 50% La and 50% Nb", "family": "dipole layers between amorphous silica and largely crystalline hafnia", "design": {"dopant": "La", "codopant": "Nb", "share": 50}, "added_cations_1e14_per_cm2": {"La": 3.63, "Nb": 3.63}, "method": "Learned potentials made this structure. NEP89 quenched the two films, and PET-MAD relaxed them, and then, with every mass set to 25 u, melted the middle of the stack at 5000 K, held it at 3200 K for 4.5 ps, cooled it to 1400 K in 9 ps and then to 100 K, and relaxed it. r²SCAN at 500 eV (PAW, Γ point, dipole correction) then relaxed it for up to 12 steps, towards 0.12 eV/Å. Atoms tagged 0 stayed where the potentials put them, and those tagged 2 moved as one body. The undoped stacks' and crystalline oxides' values were calculated beforehand in the DFT code, with the same PAW files. A threshold shift is the vacuum step of a blank, which is the same stack with a layer of HfO₂, less this stack's.", "check_against_measurements": "This method missed its check: for six elements, differences between mean shifts were 0.32 V off, where 0.25 was allowed and predicting no change gives 0.44. That supports a large change's direction, and not its size. The other quantities are unchecked. No measured shift was compared for Nb.", "limits": "There is no silicon channel, gate metal or fixed charge, and the layer was put at the interface by hand. The potentials have no explicit long-range electrostatics. PET-MAD's energies favour large dipoles more than r²SCAN's do, so it probably exaggerates differences between layers. The slab's free faces can set its gap. The melt's height is fixed by an assumed volume for each oxide, which the added thickness mostly repeats.", "note": "This is one small glass. Its step scatters from glass to glass by 0.6 to 1.2 V, depending on the layer, so only the mean of many is a prediction. A state's shares are as the DFT code divides it among the atoms, and another division would give other shares.", "zero_of_the_shifts": "The blank only adds HfO₂ to HfO₂, which should shift nothing, yet its vacuum step lies 0.26 ± 0.05 V from that of the stack with no layer, for an unknown cause. So the zero of these shifts is unsure by about that much, and those from the blank were mostly more negative than the measured ones.", "threshold_shift_of_all_cells_V": {"mean": -0.347, "standard_error": 0.067, "cells": 127, "mean_from_the_stack_with_no_layer": -0.077}, "r2SCAN": {"vacuum_step_hafnia_less_silica_eV": -0.877, "slab_gap_eV": 3.357, "highest_filled_state_shares": {"Si": 0.0, "O": 0.94, "Hf": 0.06, "La": 0.0, "Nb": 0.0}, "lowest_empty_state_shares": {"Si": 0.01, "O": 0.38, "Hf": 0.06, "La": 0.01, "Nb": 0.54}, "threshold_shift_V": -0.283, "largest_force_left_eV_per_angstrom": 0.075, "dopants": {"La": {"effective_coordination_number": 4.98, "oxygen_bond_angstrom": 2.406, "share_of_its_oxygens_on_Si": 0.5, "share_of_its_oxygens_on_Hf": 0.35}, "Nb": {"effective_coordination_number": 4.37, "oxygen_bond_angstrom": 1.911, "share_of_its_oxygens_on_Si": 0.39, "share_of_its_oxygens_on_Hf": 0.44}}, "Si_O_Si_bridges": 40, "oxygens_on_one_Si": 16, "O_O_bonds": 0}, "structure_from_the_learned_potentials": {"cell_angstrom": [10.5, 10.5, 30.0], "elements": "Si Si O O Si O Si O Si Si O O O O O O Si O O Si O O Si O O O O O Si O O O O Si O O Si Si O O Si O Si Si O O Si Si O O O O O O Si O O O O O O O Si O O Si O Si Si O O Si O O O O O O Hf O Hf O O O Hf O O O O O O O Hf O O Hf O O O Hf O Hf Hf Hf Hf O Hf O Hf Hf O Hf O O O O O Hf O O Hf Hf O O Hf Hf O O O O O O O O O Hf Hf O O O Hf O Hf Hf La Nb Nb Nb O La O O O La O O O O O O O O O O O Nb O La", "tags": "010100001110000111011110010011111110011000011100010101100011100111101110222111122111211111221222111121221221211221212112212121111211122211211112111111111111111111111111", "positions_angstrom": [[4.026, 0.804, 6.113], [7.772, 2.528, 12.014], [7.85, 9.579, 5.267], [8.034, 6.075, 9.775], [6.425, 9.243, 6.025], [7.815, 1.216, 8.481], [9.622, 6.257, 5.942], [5.628, 2.714, 8.76], [4.954, 7.674, 11.015], [2.66, 2.465, 10.69], [9.336, 5.973, 11.931], [0.784, 2.546, 5.422], [5.471, 4.987, 5.474], [0.204, 5.222, 5.242], [9.85, 6.064, 7.561], [5.907, 7.616, 9.699], [6.45, 1.496, 9.389], [2.66, 9.986, 9.601], [6.724, 6.075, 7.534], [6.587, 6.253, 9.119], [10.195, 4.599, 9.7], [3.543, 3.723, 10.141], [8.968, 5.087, 10.624], [9.876, 7.841, 5.595], [8.093, 5.905, 5.433], [4.589, 9.236, 11.343], [2.8, 4.302, 5.362], [1.184, 4.244, 7.435], [6.098, 7.098, 13.926], [5.415, 0.246, 9.517], [1.59, 6.244, 9.135], [1.945, 1.919, 9.316], [3.407, 1.256, 14.264], [4.683, 3.993, 9.056], [5.636, 5.099, 9.712], [3.598, 0.368, 7.647], [8.024, 10.09, 8.391], [2.009, 6.715, 10.631], [5.032, 9.688, 15.898], [4.524, 2.376, 5.957], [1.084, 0.961, 5.726], [5.212, 10.276, 5.641], [9.383, 9.387, 5.837], [6.473, 9.87, 15.226], [8.245, 3.768, 11.141], [0.885, 0.724, 13.394], [1.238, 4.073, 5.823], [2.177, 0.593, 8.435], [4.113, 4.438, 7.614], [3.71, 1.278, 11.191], [6.049, 7.687, 5.626], [3.603, 6.889, 10.718], [2.629, 0.649, 5.245], [8.161, 9.571, 9.898], [2.014, 0.484, 14.582], [6.734, 9.429, 7.627], [9.28, 9.691, 7.442], [1.032, 0.646, 7.313], [6.838, 1.647, 10.992], [10.18, 3.292, 13.646], [1.142, 8.045, 11.084], [10.432, 10.447, 5.144], [4.257, 4.004, 6.057], [0.501, 6.772, 14.185], [1.681, 2.895, 11.826], [4.05, 10.426, 10.362], [4.422, 5.219, 18.074], [0.467, 5.274, 8.455], [10.07, 1.688, 13.562], [4.65, 7.106, 14.638], [1.248, 1.215, 15.835], [6.55, 6.152, 5.94], [5.324, 9.784, 24.044], [7.79, 8.365, 22.702], [2.774, 9.908, 24.157], [6.464, 10.259, 20.432], [0.723, 1.143, 18.057], [0.015, 1.153, 22.151], [4.836, 5.028, 20.22], [10.297, 9.936, 24.2], [9.626, 1.361, 23.847], [8.551, 1.496, 17.473], [1.763, 4.66, 18.458], [6.062, 1.588, 18.526], [9.393, 4.699, 23.714], [6.285, 6.551, 20.572], [9.434, 9.935, 18.801], [0.982, 9.995, 20.514], [5.286, 4.789, 22.16], [0.1, 4.76, 22.06], [2.885, 6.565, 24.085], [7.814, 4.513, 22.53], [4.881, 1.27, 20.196], [0.389, 3.024, 23.994], [8.258, 6.391, 24.175], [6.545, 9.969, 22.474], [6.852, 8.538, 14.281], [1.167, 3.915, 15.856], [6.385, 4.079, 19.37], [2.599, 6.518, 18.386], [5.353, 1.309, 22.238], [4.917, 8.47, 19.788], [4.029, 8.247, 23.596], [1.719, 3.02, 22.468], [0.295, 7.337, 16.167], [2.542, 8.274, 22.181], [1.43, 9.971, 22.551], [1.118, 6.484, 20.31], [4.081, 1.061, 23.848], [10.436, 1.135, 19.944], [7.051, 5.889, 14.278], [9.451, 8.04, 23.752], [0.198, 6.451, 24.056], [5.14, 8.479, 21.901], [2.619, 4.812, 22.241], [8.813, 7.52, 19.878], [5.606, 1.751, 24.856], [8.133, 3.136, 18.749], [0.876, 7.715, 18.124], [8.476, 2.971, 24.556], [6.755, 6.339, 22.658], [0.253, 4.622, 19.918], [7.864, 0.881, 23.126], [3.724, 6.759, 20.095], [4.148, 4.948, 23.75], [5.198, 3.402, 17.667], [2.275, 6.727, 16.291], [8.511, 1.642, 20.077], [6.47, 8.609, 18.492], [3.305, 3.025, 23.919], [0.027, 8.177, 22.12], [10.171, 3.351, 18.314], [1.539, 5.785, 11.86], [5.377, 6.777, 24.032], [2.559, 1.156, 22.327], [1.512, 6.475, 22.487], [7.453, 10.404, 18.518], [8.819, 4.818, 19.702], [5.837, 4.304, 24.536], [1.057, 2.819, 20.496], [3.65, 8.276, 15.889], [4.107, 3.089, 20.023], [0.017, 8.286, 19.852], [6.666, 2.818, 23.616], [8.452, 4.383, 15.109], [0.009, 7.338, 12.482], [9.938, 0.488, 16.611], [1.497, 2.975, 17.342], [7.246, 4.005, 17.072], [7.497, 9.724, 12.006], [9.286, 6.193, 16.565], [6.322, 0.486, 14.012], [4.261, 3.592, 13.193], [7.553, 6.438, 18.451], [3.306, 2.625, 17.412], [5.336, 2.911, 15.68], [9.31, 1.245, 14.949], [9.416, 8.751, 12.751], [7.555, 10.031, 16.421], [10.186, 9.235, 16.094], [8.94, 1.394, 12.36], [3.844, 8.097, 17.911], [2.294, 9.421, 14.929], [6.97, 2.948, 13.331], [5.885, 7.241, 12.272], [5.093, 2.241, 14.036], [3.866, 10.181, 19.835], [1.969, 4.278, 13.552]]}, "structure_after_r2SCAN": {"cell_angstrom": [10.5, 10.5, 30.0], "elements": "Si Si O O Si O Si O Si Si O O O O O O Si O O Si O O Si O O O O O Si O O O O Si O O Si Si O O Si O Si Si O O Si Si O O O O O O Si O O O O O O O Si O O Si O Si Si O O Si O O O O O O Hf O Hf O O O Hf O O O O O O O Hf O O Hf O O O Hf O Hf Hf Hf Hf O Hf O Hf Hf O Hf O O O O O Hf O O Hf Hf O O Hf Hf O O O O O O O O O Hf Hf O O O Hf O Hf Hf La Nb Nb Nb O La O O O La O O O O O O O O O O O Nb O La", "tags": "010100001110000111011110010011111110011000011100010101100011100111101110222111122111211111221222111121221221211221212112212121111211122211211112111111111111111111111111", "positions_angstrom": [[4.026, 0.804, 6.113], [7.709, 2.508, 12.003], [7.85, 9.579, 5.267], [8.021, 6.041, 9.762], [6.425, 9.243, 6.025], [7.815, 1.216, 8.481], [9.622, 6.257, 5.942], [5.628, 2.714, 8.76], [4.93, 7.679, 11.012], [2.646, 2.466, 10.69], [9.322, 5.915, 11.911], [0.784, 2.546, 5.422], [5.471, 4.987, 5.474], [0.204, 5.222, 5.242], [9.85, 6.064, 7.561], [5.909, 7.618, 9.716], [6.435, 1.482, 9.38], [2.649, 9.981, 9.598], [6.724, 6.075, 7.534], [6.574, 6.252, 9.12], [10.179, 4.566, 9.676], [3.535, 3.715, 10.138], [8.949, 5.039, 10.602], [9.876, 7.841, 5.595], [8.093, 5.905, 5.433], [4.59, 9.249, 11.349], [2.8, 4.302, 5.362], [1.184, 4.244, 7.435], [6.016, 7.096, 13.941], [5.39, 0.24, 9.496], [1.57, 6.24, 9.157], [1.946, 1.917, 9.312], [3.283, 1.285, 14.274], [4.676, 3.986, 9.056], [5.607, 5.111, 9.709], [3.598, 0.368, 7.647], [8.024, 10.09, 8.391], [1.976, 6.726, 10.656], [4.905, 9.672, 15.878], [4.524, 2.376, 5.957], [1.084, 0.961, 5.726], [5.212, 10.276, 5.641], [9.383, 9.387, 5.837], [6.35, 9.87, 15.222], [8.215, 3.716, 11.099], [0.797, 0.713, 13.376], [1.238, 4.073, 5.823], [2.177, 0.593, 8.435], [4.113, 4.438, 7.614], [3.695, 1.277, 11.197], [6.049, 7.687, 5.626], [3.568, 6.931, 10.695], [2.629, 0.649, 5.245], [8.146, 9.57, 9.896], [1.909, 0.471, 14.576], [6.734, 9.429, 7.627], [9.28, 9.691, 7.442], [1.032, 0.646, 7.313], [6.779, 1.622, 10.988], [10.07, 3.242, 13.631], [1.078, 8.034, 11.094], [10.432, 10.447, 5.144], [4.257, 4.004, 6.057], [0.378, 6.67, 14.207], [1.652, 2.894, 11.815], [4.038, 10.429, 10.359], [4.278, 5.203, 18.061], [0.467, 5.274, 8.455], [9.964, 1.636, 13.574], [4.573, 7.092, 14.663], [1.124, 1.155, 15.844], [6.55, 6.152, 5.94], [5.066, 9.769, 24.065], [7.532, 8.35, 22.722], [2.516, 9.893, 24.178], [6.262, 10.258, 20.45], [0.623, 1.09, 18.066], [-0.251, 1.159, 22.16], [4.678, 5.017, 20.2], [10.039, 9.92, 24.221], [9.368, 1.346, 23.868], [8.429, 1.502, 17.443], [1.588, 4.637, 18.473], [5.882, 1.572, 18.503], [9.135, 4.684, 23.735], [6.095, 6.542, 20.571], [9.294, 9.937, 18.722], [0.747, 9.994, 20.534], [5.024, 4.802, 22.167], [-0.155, 4.735, 22.074], [2.627, 6.55, 24.106], [7.556, 4.498, 22.551], [4.704, 1.245, 20.188], [0.131, 3.009, 24.014], [8.001, 6.376, 24.196], [6.287, 9.954, 22.495], [6.757, 8.543, 14.286], [0.921, 3.853, 15.891], [6.235, 4.068, 19.355], [2.458, 6.484, 18.345], [5.095, 1.294, 22.259], [4.732, 8.457, 19.777], [3.771, 8.232, 23.616], [1.461, 3.005, 22.489], [0.143, 7.291, 16.171], [2.284, 8.259, 22.202], [1.172, 9.956, 22.572], [0.9, 6.476, 20.35], [3.823, 1.046, 23.869], [10.248, 1.142, 19.926], [6.975, 5.898, 14.313], [9.193, 8.025, 23.773], [-0.06, 6.436, 24.077], [4.891, 8.464, 21.914], [2.361, 4.798, 22.261], [8.623, 7.568, 19.832], [5.348, 1.736, 24.877], [7.982, 3.125, 18.73], [0.714, 7.656, 18.126], [8.218, 2.956, 24.577], [6.497, 6.324, 22.678], [0.087, 4.61, 19.941], [7.606, 0.866, 23.147], [3.533, 6.734, 20.079], [3.89, 4.933, 23.77], [5.057, 3.382, 17.643], [2.145, 6.71, 16.272], [8.292, 1.573, 20.031], [6.3, 8.621, 18.506], [3.047, 3.01, 23.939], [-0.232, 8.158, 22.137], [10.038, 3.238, 18.419], [1.543, 5.795, 11.896], [5.119, 6.762, 24.052], [2.301, 1.141, 22.347], [1.254, 6.46, 22.508], [7.293, 10.412, 18.524], [8.671, 4.835, 19.638], [5.579, 4.289, 24.556], [0.882, 2.799, 20.521], [3.528, 8.267, 15.875], [3.958, 3.074, 20.009], [-0.153, 8.264, 19.844], [6.408, 2.803, 23.637], [8.356, 4.342, 15.109], [-0.04, 7.292, 12.496], [9.812, 0.432, 16.634], [1.342, 2.922, 17.365], [7.11, 3.981, 17.061], [7.443, 9.704, 11.998], [9.143, 6.143, 16.582], [6.224, 0.487, 14.011], [4.174, 3.596, 13.178], [7.374, 6.433, 18.417], [3.161, 2.639, 17.375], [5.225, 2.905, 15.653], [9.199, 1.17, 14.941], [9.341, 8.678, 12.762], [7.414, 10.031, 16.432], [10.053, 9.18, 16.086], [8.856, 1.355, 12.353], [3.699, 8.081, 17.897], [2.203, 9.401, 14.866], [6.9, 2.955, 13.306], [5.819, 7.224, 12.288], [4.987, 2.235, 14.008], [3.679, 10.17, 19.816], [1.852, 4.224, 13.588]]}, "run_times": ["melt and quench of 2 cells with the learned potential PET-MAD, 64 runs (168 atoms): 2,417 to 5,120 s each on 4 vCPUs (AMD EPYC, Intel Xeon).", "r²SCAN relaxation, 127 runs (168 atoms): 125 to 1,059 s each on 16 vCPUs (AMD EPYC, Intel Xeon).", "HSE06 single point, 4 runs (168 atoms): 414 to 1,059 s each on 16 vCPUs (AMD EPYC, Intel Xeon)."]}